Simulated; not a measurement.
{"formula": "FeF6", "space_group": "C2/c", "property": "orbital make-up of the electronic states", "method": {"name": "r²SCAN+U+rVV10 (U = 2.5 eV on Fe), with Löwdin's projections of the states", "program": "our DFT code", "known_error": "In our tests on eleven compounds of Cr to Ni, VASP's U, which acts on other orbitals than our DFT code's, gave the d states 1 to 9 points more of the valence edge, in one made the lowest empty state another band's, and moved the d states' centre up by up to 0.4 eV and the anion's p down by up to 0.6 in the five where those were compared, while another choice of orbitals often changes a share by 10 to 60% of itself."}, "notes": ["Our DFT code projects the states on free atoms' orbitals, made orthogonal by Löwdin's method, and our own script averages over energy, so counts and shares are approximate.", "A shell's centre is the mean energy of the middle 80% of its filled states, over all its element's atoms, and its marks are the means around their 10% and 90% points. Its count includes its share of the bonds, so a formally empty shell has one too.", "What a shell has below the lowest energy that is counted, as in the 2s bands of N, O and F, is left out, so its count can be short.", "Energies are from the valence-band top, and states are counted down to −12 eV. A shell may have gaps between its marks, so its centre is a mean and needn't be a level. Weight in a distant band can pull a mark far out, and the centre too.", "The U lowers the filled states of the shell that it acts on and raises the empty ones, so these figures depend on its size.", "The shares of the highest filled and the lowest empty state are means over any states that are degenerate with them. Those within 0.3 eV can differ, since a flatter band nearby can outweigh that state.", "The rest of the states lies in shells that aren't named, such as most elements' outer s, or in no orbital, as between the atoms. Most metals' empty p shells aren't projected on, so their neighbours' counts and shares take in part of that weight.", "The remaining notes are on the crystal's structure and ground state.", "In our tests on five chlorides and bromides, the gap in r²SCAN with a U was up to 1.5 eV too narrow. We have tested no fluoride, whose gap may be several eV too narrow.", "r²SCAN+U+rVV10 can choose the wrong magnetic order, or give one to a crystal that really has none."], "caution": "The crystal's structure or ground state is in some doubt; see the notes after the results.", "values": {"filled_shells": {"Fe 3d": {"electrons_per_atom": 5.5, "centre_eV": -5.67, "lower_mark_eV": -7.1, "upper_mark_eV": -2.0}, "F 2p": {"electrons_per_atom": 5.3, "centre_eV": -2.62, "lower_mark_eV": -5.3, "upper_mark_eV": -0.4}}, "shares_within_0.3_eV_of_the_valence_band_top_percent": {"F 2p": 100}, "shares_within_0.3_eV_of_the_conduction_band_bottom_percent": {"F 2p": 58, "Fe 3d": 38, "the rest": 4}, "shares_of_the_highest_filled_state_percent": {"F 2p": 100}, "shares_of_the_lowest_empty_state_percent": {"F 2p": 57, "Fe 3d": 39, "the rest": 5}, "other_spins_edge_below_the_valence_band_top_eV": 0.01, "other_spins_edge_above_the_conduction_band_bottom_eV": 1.15, "top_and_bottom_have_opposite_spins": true}, "structure": {"cell": {"a": 2.997, "b": 9.318, "c": 13.974, "beta": 102.87}, "sites": [["Fe", "4c", 0.25, 0.25, 0], ["F", "8f", 0.0478, 0.0457, 0.7033], ["F", "8f", 0.2382, 0.372, 0.4635], ["F", "8f", 0.1286, 0.3248, 0.8855]], "relaxed_in": "r²SCAN+U+rVV10 (U = 2.5 eV on Fe)", "starting_structure": "a calculated one from the Materials Project"}, "ground_state": {"method": "r²SCAN+U+rVV10", "program": "our DFT code", "energy_above_hull_meV_per_atom": 59, "magnetic_order": "ferromagnetic", "kind_of_order_is_decided_in_this_method": false}, "notes_on_the_results": {"notes": ["The remaining notes are on the crystal's structure and ground state.", "The magnetic order is undecided, since the lowest states are too close to rank with confidence.", "The electrons with a U may settle in several states, and this is the lowest that a search found in this cell."]}, "run_times": {"this_property": ["Our DFT code, r²SCAN+U+rVV10 single point with density of states (14 atoms, 243 k-points, 1,444-point k-mesh for the density of states, spin-polarised): 73 s on 16 vCPUs (AMD EPYC)."]}}